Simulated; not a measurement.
{"formula": "BiSbTeSe2", "space_group": "R3m", "property": "relaxed structure and ground state", "method": {"name": "PBE", "program": "dft", "in_general": "The crystal is relaxed with density functional theory in a plane-wave PAW code, using PBE, a GGA functional, with spin. DFT starts from a learned potential's guess (PET-MAD or PET-OMat) where that lies near the starting structure, and from the starting structure too where the guess goes far. A few collinear magnetic orders are tried wherever a moment survives, and the relaxation keeps the starting symmetry unless such an order lowers it. All this is at 0 K, for perfectly ordered crystals, without zero-point energy, spin–orbit coupling, a Hubbard U or long-range dispersion forces.", "caveats": ["Spin–orbit coupling, which is left out, may narrow or close this gap. In our tests on 266 insulators with bismuth, pooled over methods from PBE and r²SCAN to hybrids and G₀W₀, it took 0.45 eV off the gap in the median, and up to 1.7.", "The real crystal has Bi and Sb mixed on one site, and Te and Se on another. This is an ordered model of it, with one element in each plane."]}, "structure": {"cell": {"a": 4.217, "c": 31.277}, "sites": [["Bi", "3a", 0, 0, 0], ["Sb", "3a", 0, 0, 0.2132], ["Te", "3a", 0, 0, 0.8241], ["Se", "3a", 0, 0, 0.383], ["Se", "3a", 0, 0, 0.6053]], "relaxed_in": "PBE", "starting_structure": "a calculated one, made by putting other elements into a structure from the Materials Project or the Crystallography Open Database and relaxing it with the learned potential PET-OMat", "before_relaxation": {"space_group": "R3m", "cell": {"a": 4.245, "c": 30.611}, "sites": [["Bi", "3a", 0, 0, 0], ["Sb", "3a", 0, 0, 0.2125], ["Te", "3a", 0, 0, 0.8232], ["Se", "3a", 0, 0, 0.3838], ["Se", "3a", 0, 0, 0.6046]]}}, "values": {"volume_Å3_per_atom": 32.11, "density_g_per_cm3": 6.37, "formation_energy_eV_per_atom": -0.29, "band_gap_eV": 0.58, "least_direct_gap_eV": 0.65, "magnetic_order": "none"}, "notes_on_the_results": {"notes": ["Relaxed BiSbTeSe₂: space group R3m, 5 atoms in the primitive cell, 32.11 Å³ per atom, 6.37 g/cm³", "Neighbours: Bi has 6 Se (3 at 2.89 and 3 at 3.10 Å) [BiSe₆ octahedron, angles 86 to 94°]. Sb has 3 Te at 3.00 Å and 3 Se at 3.05 Å [SbTe₃Se₃ octahedron]. Te has 3 Sb at 3.00 Å. Se1 has 3 Bi at 2.89 Å. Se2 has 3 Sb at 3.05 Å and 3 Bi at 3.10 Å.", "The strongest bonds, judged by their lengths, form layers, and the shortest contact between those is Te–Se at 4.16 Å.", "Formation energy: −0.290 eV per atom, from rhombohedral Bi (space group R-3m), rhombohedral Sb (space group R-3m), trigonal Te (space group P3_121) and trigonal Se (space group P3_121).", "Magnetism: no moments survive from a start with parallel spins.", "Band gap (PBE): 0.58 eV, indirect, from a point near k = (0, 0.14, 1.25) to Γ. The least direct gap is 0.65 eV, at Γ. Spin–orbit coupling, which is left out, may narrow or close this gap. In our tests on 266 insulators with bismuth, pooled over methods from PBE and r²SCAN to hybrids and G₀W₀, it took 0.45 eV off the gap in the median, and up to 1.7. Here k is in the reciprocal axes of the conventional cell."]}, "run_times": {"this_calculation": ["PBE single point (5 atoms, 100 k-points, spin-polarised): 11 s on 4 vCPUs (AMD EPYC).", "PBE relaxation, 2 runs (5 atoms): 19 s (121 k-points, 10 steps) and 33 s (338 k-points, 8 steps) on 4 vCPUs (AMD EPYC).", "PBE single point with band energies, 2 runs (5 atoms, 169 k-points): 7 s (bands at 25 k-points) and 11 s (bands at 89 k-points) on 4 vCPUs (AMD EPYC).", "Together these used 5.4 vCPU-minutes."]}}